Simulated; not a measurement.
{"formula": "K3NaNp2S6", "space_group": "C2/m", "property": "magnetic ground state among collinear orders", "method": {"name": "r²SCAN+rVV10", "program": "dft", "known_error": "On compounds of Ce, Yb and the actinides in our tests, it told rightly whether a magnet has a net moment or is an antiferromagnet in 29 of 41, and gave moments to 30 of 43 that have no magnetic order."}, "notes": ["The moments are spins alone, and a site's is that within a sphere whose radius is about 0.4 of its atom's shortest bond.", "A label such as S2 counts that element's sites, in the structure's order.", "The values with spin–orbit coupling rest on a further run, with no atom moved and the spins started along c. All the others leave it out. A small change in an actinide's spin doesn't show that the coupling matters little.", "A partly filled 5f shell has several states in r²SCAN, and a calculation can end in one that is up to 0.1 eV per atom above the lowest, with another gap and another ranking of the magnetic orders.", "The moments on neptunium are the spins alone, without the orbital moment, which opposes the spin and is usually as large or larger. The real moments on neptunium, and their order, may be quite different, or they may vanish.", "The fillings of the 5f orbitals in these states weren't compared, so some of the difference between them may not be a coupling of the spins.", "r²SCAN puts the filled 5f levels of neptunium too high and the empty ones too low, so the real gap may be much wider than r²SCAN's.", "With spin–orbit coupling a gap in r²SCAN+rVV10 is usually too narrow, so it needn't be nearer the real one than the gap without."], "caution": "Some of these results are doubtful; see the notes after them.", "structure": {"cell": {"a": 7.074, "b": 12.248, "c": 7.592, "beta": 107.99}, "sites": [["K", "2a", 0, 0, 0], ["K", "4g", 0, 0.3431, 0], ["Na", "2d", 0, 0.5, 0.5], ["Np", "4h", 0, 0.1675, 0.5], ["S", "4i", 0.2115, 0, 0.7021], ["S", "8j", 0.2481, 0.3209, 0.7065]], "relaxed_in": "r²SCAN+rVV10", "starting_structure": "a calculated one from the Alexandria database"}, "values": {"magnetic_order": "antiferromagnetic", "kind_of_order_is_decided_in_this_method": true, "net_moment_μB_per_formula_unit": 0.0, "site_moments_μB": {"Np": [2.94, -2.94], "S2": [0.05, -0.05]}, "with_spin_orbit": {"sizes_of_spin_moments_μB": {"Np": 2.75}}, "without_it_on_the_same_k_points": {"sizes_of_spin_moments_μB": {"Np": 2.94}}, "list_of_orders": [{"order": "the ground state's order (spins opposed in none of the Np–Np pairs at 4.06 Å, all at 4.08 Å and all at 7.62 Å)", "energy_meV_per_magnetic_atom": -151}, {"order": "spins opposed in half of the Np–Np pairs at 4.06 Å, none at 4.08 Å and all at 7.62 Å", "energy_meV_per_magnetic_atom": -151}, {"order": "spins opposed in half of the Np–Np pairs at 4.06 Å, none at 4.08 Å and none at 7.62 Å", "energy_meV_per_magnetic_atom": -151}, {"order": "spins opposed in half of the Np–Np pairs at 4.06 Å, all at 4.08 Å and all at 7.62 Å", "energy_meV_per_magnetic_atom": -147}, {"order": "parallel spins", "energy_meV_per_magnetic_atom": 0}, {"order": "spins opposed in all of the Np–Np pairs at 4.06 Å, none at 4.08 Å and none at 7.62 Å", "energy_meV_per_magnetic_atom": 26}]}, "ground_state": {"method": "r²SCAN+rVV10", "program": "dft", "energy_above_hull_meV_per_atom": 0}, "notes_on_the_results": {"notes": ["By their coarse meshes of k-points, the list's energies can be several meV off.", "Spins are parallel out to 4.07 Å, and opposed in all of the Np–Np pairs at 4.10 Å.", "This is the lowest state found from 12 collinear starts. The list's distances and energies, per Np, are from rougher runs with fewer k-points, on the structure relaxed from parallel spins. With the two compared states relaxed and with the full k-points, this state lies 153 meV per Np below parallel spins. The list leaves out further states, from −147 up. In the list, the state at 0 is a metal."]}}